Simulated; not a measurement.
{"material": "amorphous C₅₅H₃₅Si₁₀ at 2.283 g/cm³", "nominal_atomic_percent": {"C": 55.0, "H": 35.0, "Si": 10.0}, "how_its_cells_were_made": "Learned potentials (NEPs) cooled 6 melts of about 132 atoms (starting temperature 4000 K) at 8.8 to 35 K/ps, at the stated density. Of several coolings of each, the amorphous one of lowest energy was annealed by the learned potential PET-MAD. The amorphous ones were 6 from NEP89. VASP, in r²SCAN+rVV10 without spin, then relaxed each glass's atoms at 0 K. Springs hindered gas molecules from forming while it was hot. The density is an input. So fast a quench leaves far more dangling bonds than a real film has, and the composition may really crystallise or unmix.", "cell": "Number 6 of 6. One cell's values scatter about the glass's.", "atoms_in_the_cell": {"C": 72, "H": 46, "Si": 13}, "structure": {"method": "A learned potential's quench, last relaxed in r²SCAN+rVV10 by our DFT code.", "cubic_cell_side_angstrom": 9.755, "positions_angstrom": {"C": [[9.54, 6.03, 4.14], [1.14, 0.65, 4.65], [4.38, 3.09, 8.5], [9.72, 0.34, 8.29], [7.09, 1.6, 6.05], [9.72, 1.35, 4.06], [2.25, 3.2, 7.35], [4.56, 8.87, 3.16], [6.93, 4.51, 1.47], [2.18, 6.3, 4.91], [8.16, 5.02, 0.86], [7.35, 3.35, 8.31], [5.0, 0.25, 5.39], [8.93, 2.11, 1.09], [4.99, 3.8, 7.46], [5.81, 5.08, 4.57], [7.17, 1.87, 8.51], [6.24, 1.11, 5.08], [0.92, 8.92, 4.76], [8.5, 5.44, 9.28], [4.02, 0.43, 6.53], [1.55, 8.4, 6.0], [5.9, 5.52, 1.9], [4.75, 0.39, 3.87], [2.5, 2.64, 2.62], [5.18, 5.11, 3.15], [6.9, 5.54, 7.24], [8.81, 6.66, 5.27], [0.94, 3.45, 4.85], [0.06, 5.53, 8.95], [7.97, 8.38, 3.11], [7.12, 1.02, 2.61], [1.59, 5.75, 2.56], [3.44, 5.65, 0.97], [1.19, 6.1, 3.89], [6.11, 1.07, 3.7], [1.12, 2.7, 2.49], [2.95, 2.94, 8.52], [8.18, 9.3, 0.81], [0.7, 5.51, 1.55], [0.24, 3.89, 6.08], [4.93, 7.48, 0.59], [6.48, 4.07, 7.31], [8.73, 5.49, 3.18], [7.46, 7.61, 8.59], [2.03, 8.61, 1.36], [3.94, 5.91, 3.28], [0.53, 2.29, 1.26], [2.3, 3.41, 4.92], [2.93, 3.6, 6.21], [2.43, 7.03, 8.72], [2.02, 7.13, 6.11], [3.09, 2.99, 3.83], [1.48, 0.48, 8.6], [4.9, 5.94, 0.79], [4.2, 4.13, 6.36], [7.73, 2.14, 2.01], [4.56, 5.26, 5.49], [0.26, 2.82, 3.7], [8.18, 7.94, 0.14], [0.77, 3.07, 7.24], [3.45, 5.78, 4.65], [7.35, 9.37, 2.1], [2.75, 6.62, 7.29], [6.9, 3.3, 2.07], [7.01, 1.07, 7.33], [1.14, 5.19, 0.17], [9.12, 5.29, 1.85], [2.97, 5.69, 2.22], [7.59, 6.14, 8.29], [2.52, 5.7, 9.55], [3.24, 2.0, 1.49]], "H": [[4.8, 4.11, 2.98], [9.46, 0.7, 7.3], [8.38, 3.57, 8.05], [1.31, 1.08, 5.67], [7.26, 7.57, 3.34], [5.22, 5.46, 9.61], [1.33, 8.43, 3.87], [7.7, 5.34, 3.43], [7.72, 2.46, 5.84], [9.45, 0.83, 3.14], [5.23, 0.36, 0.87], [8.91, 3.83, 5.99], [2.55, 5.55, 7.26], [3.62, 1.03, 1.81], [3.53, 8.57, 3.12], [4.15, 2.84, 4.02], [9.53, 9.02, 8.22], [6.03, 3.08, 2.68], [1.61, 9.36, 9.21], [9.22, 7.65, 9.73], [4.23, 6.94, 3.16], [6.47, 6.43, 2.12], [1.24, 4.09, 0.18], [6.22, 4.08, 4.71], [5.11, 8.11, 3.76], [7.17, 3.78, 9.27], [9.28, 6.58, 6.25], [8.86, 1.28, 4.74], [0.48, 4.94, 6.27], [2.94, 4.99, 8.86], [0.33, 5.9, 7.97], [9.21, 9.39, 1.19], [6.68, 3.67, 6.33], [1.39, 7.37, 8.74], [1.06, 8.31, 0.96], [7.84, 7.22, 0.88], [9.06, 3.32, 3.48], [4.13, 2.59, 1.24], [1.94, 9.61, 1.77], [0.48, 2.05, 7.07], [0.32, 3.38, 8.19], [8.34, 9.21, 5.97], [3.92, 1.07, 3.7], [2.06, 0.88, 4.12], [8.76, 7.85, 2.57], [2.21, 7.91, 2.17]], "Si": [[8.46, 1.03, 9.49], [4.59, 6.65, 6.89], [3.33, 8.32, 9.75], [6.97, 6.29, 5.5], [2.38, 9.72, 6.98], [7.06, 8.97, 7.3], [5.55, 8.85, 1.63], [5.57, 7.69, 8.67], [8.87, 8.45, 4.76], [2.01, 1.92, 0.03], [5.43, 1.8, 9.27], [4.57, 0.01, 8.25], [5.67, 8.22, 5.7]]}}, "density": {"method": "It's an input.", "g_per_cm3": 2.28}, "pressure": {"method": "The static pressure at that density, in r²SCAN+rVV10 by our DFT code.", "known_error": "It was within 1.5 GPa of VASP's in 19 films. It depends on the quench, and isn't a prediction of a deposited film's stress.", "caution": "Some of these results are doubtful; see the notes after them.", "gpa": 10.9, "notes_on_the_results": {"caution": ["At this density the quenched network is strongly compressed, so the values below aren't those of a film that is free of stress."]}}, "thermal_conductivity": {"method": "Calculated by the harmonic theory of Allen and Feldman, in r²SCAN+rVV10 without spin, by our plane-wave PAW DFT code. That relaxed the cell's atoms again at its volume, to 0.003 eV/Å, and found its force constants by perturbation theory, at 500 eV and the k-point (¼, ¼, ¼). They were interpolated to 4×4×4 wavevectors. The long-ranged forces of the Born charges are left out in this cell, where the filled and empty levels at that k-point, which may be a defect's, lie within 0.5 eV, and the levels there are smeared by 0.05 eV. A mode's diffusivity sums its couplings to the others by the heat flux, and we gave that sum's delta function a Gaussian's standard deviation of 2.4 meV, which is four spacings of the lower half of the modes. The modes have Bose–Einstein statistics, and the structure is frozen at every temperature. Anharmonicity, the long free paths of sound waves, any electrons' heat and a film's interfaces are left out.", "known_error": "It failed its check, and can read far too low. For 17 films of silicon nitride, silicon and carbon at room temperature, it gave a median 0.7 of the measured value, and 0.4 to 1.0 for eight in ten. It told them apart no better than one constant does. Hydrogenated silicon came out at a third of the measured value, and a bulk diamond-like carbon at under a tenth. Three carbon films read 0.8 to 1.5 at room temperature, and 0.4 to 0.9 at 100 K.", "cautions": ["Some of these results are doubtful; see the notes after them."], "at_300_k_w_per_m_k": 1.11, "along_x_y_and_z_at_300_k_w_per_m_k": [1.16, 0.859, 1.3], "by_temperature_w_per_m_k": {"100 K": 0.407, "150 K": 0.644, "200 K": 0.837, "250 K": 0.988, "300 K": 1.11, "400 K": 1.27, "500 K": 1.38, "600 K": 1.45}, "notes_on_the_results": {"cautions": ["In this cell, halving or doubling the Gaussian changes the value at 100 K by 16%."]}}, "run_times": ["r²SCAN+rVV10 relaxation, perturbation theory and Allen–Feldman sums in our DFT code (131 atoms): 498 s on 16 vCPUs (AMD EPYC)."]}